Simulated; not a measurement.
{"series": "The intrinsic stacking fault on (1 1 1) in fcc Ag(1−x)Au(x)", "what_changes": "the composition", "about": "These values are gathered from the members' own records, and the series may have further members that aren't given here. A pair of members is compared in the methods that have both. The methods disagree on it if two put it in opposite orders, each by more than any stated margin, and it's otherwise too close to tell if one is within that margin. Signs are counted likewise. A percentage is null where the mean size is within the margin. Agreement between methods doesn't show that they're right.", "quantities": [{"quantity": "the fault's energy, in mJ/m²", "methods_and_checks": ["r²SCAN relaxed a member in our DFT code, with plane waves and PAW, and any other functional is a single point on that structure, scaled to its own volume but for HSE06 and TASK. The changes from the pure host missed their check against six measured alloys, of Cu, Ag, Ni and Ge. All fell, as measured, but five fell too far, and the median error was 91% (19 mJ/m²). In Cu that can take the energy below zero, where the measured ones stay positive. The one semiconductor was GeSi, whose measured change is within its own error. Real alloys needn't be random."], "members": [{"member": "x = 0", "r2SCAN": 15.8, "PBEsol": 21.2, "RPBE": 10.4}, {"member": "x = 0.25", "note": "Its 3 quasirandom cells span 1.8 mJ/m².", "r2SCAN": 21.7, "PBEsol": 26.8, "RPBE": 16.8}, {"member": "x = 0.5", "note": "Its 3 quasirandom cells span 1.5 mJ/m².", "r2SCAN": 26.7, "PBEsol": 29.2, "RPBE": 21.7}, {"member": "x = 0.75", "note": "Its 3 quasirandom cells span 1.1 mJ/m².", "r2SCAN": 29.7, "PBEsol": 27.2, "RPBE": 28.4, "r2SCAN in VASP": 28.9}], "agreement": {"margin": 3.0, "all methods": {"on_each_member's_sign": {"agree": 4, "disagree": 0}, "on_each_pair's_order": {"agree": 3, "disagree": 0, "too_close_to_tell": 3}}, "PBEsol against r2SCAN": {"on_each_member's_sign": {"agree": 4, "disagree": 0}, "on_each_pair's_order": {"agree": 3, "disagree": 0, "too_close_to_tell": 3}, "mean_difference": 2.62, "mean_absolute_difference_as_percent_of_the_mean_size": 16.5, "mean_absolute_difference_in_changes_between_members_as_percent_of_their_mean_size": 56.3}, "RPBE against r2SCAN": {"on_each_member's_sign": {"agree": 4, "disagree": 0}, "on_each_pair's_order": {"agree": 5, "disagree": 0, "too_close_to_tell": 1}, "mean_difference": -4.15, "mean_absolute_difference_as_percent_of_the_mean_size": 17.7, "mean_absolute_difference_in_changes_between_members_as_percent_of_their_mean_size": 26.6}}}]}